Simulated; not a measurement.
{"fragment": "Co(CO)2", "formula": "CoC2O2", "covered_by": "Co*, 3 in the cell, or 2.7 a nm²", "face": "CoSi₂(111)", "about": "Part of a network of reactions for the thermal atomic layer deposition of CoSi2 on itself. The slab was cut from the crystal at rev-vdW-DF2's lattice (a = 5.349 Å), and is 10.7 Å thick, with its lowest 50% of atoms held and Si outermost. In rev-vdW-DF2 it had the lowest surface energy of 18 endings of 9 low-index faces that aren't polar, each in its smallest cell, at chemical potentials midway between those of the film's equilibria with its two neighbouring solids. In rev-vdW-DF2's tests of this slab with Cl, CO and an adatom, a finer k-mesh than the energies' moved an energy of adsorption by up to 0.02 eV (1.6%), a wider cell (where the site was the same) by 0.01 eV (1.2%), and more held layers by 0.09 eV (7.5%), where the percentages are of those energies' mean size.", "method": "Plane-wave PAW DFT in our DFT code. rev-vdW-DF2 made the structures and vibrations, from starts that learned potentials proposed, and r²SCAN+rVV10, optB88-vdW and RPBE are single points on those structures. optB88-vdW is close kin to rev-vdW-DF2, so their agreement shows little. RPBE has no dispersion, so it binds large fragments too weakly, to the slab and to each other. A star marks what is adsorbed. Energies are electronic, with no zero-point energy unless they say so. PET-MAD ran with D3 dispersion. The slab is Co36Si72, with its lowest 54 atoms held, in a cell of 1.12 nm² by 27.5 Å, with a dipole correction. Its k-mesh is 2×2 shifted for structures and 3×3 shifted for energies, which are extrapolated from a Gaussian smearing of 0.2 eV. Each energy had a search for lower electronic states. rev-vdW-DF2's also tested for a magnet, and the other methods have spin only where it found one. But r²SCAN+rVV10, which favours magnets, was tried with spin on this layer in any case. In a bond or a structure the slab's atoms are marked (s) and the layer's (l), and z is from the slab's highest atom under the layer alone. Atoms count as bonded within 1.22 times the sum of their covalent radii plus 0.1 Å, and hollows of different stacking aren't told apart. Wavenumbers are with the slab held still, so by the reduced mass the stretch of a bond to one of its atoms is too low, by up to about half where that atom is much the lighter. The layer is held still too, so the stretch of a heavy atom's bond to one of its light atoms can be several times too low. The layer serves as the surface. Its atoms stay near their places in the lowest arrangement found in which all touch the slab, and none of the slab's moves by over about 1.8 Å. Each energy is taken against that layer alone. Whatever the equation names is added to the whole layer. Whether such a layer would form, or last at a process's temperature, isn't tested here.", "the_layer_alone_in_rev-vdW-DF2": {"copies_by_their_bonds": {"Co to 3 Co and 4 Si": 3}}, "known_errors": ["Against 9 binding energies of H, O and small molecules on Ru, Rh and Ir, derived from measurements, the mean absolute error was 0.33 eV (29% of the mean size) in rev-vdW-DF2, 0.49 (43%) in r²SCAN+rVV10, 0.33 (29%) in optB88-vdW and 0.29 (25%) in RPBE. In rev-vdW-DF2, all of them were too strong. RPBE's error is mostly that of NH₃ and two alkanes, which it binds too weakly or not at all. In rev-vdW-DF2, 7 differences between them of over 0.2 eV (0.61 on average) were 25% off, and 100% had the right sign. So rev-vdW-DF2 missed our pass mark (0.2 eV and 25%, with differences under 50% off and 85% right in sign). Trends between faces are barely tested. No measured case had a halogen, a precursor or a large ligand, or was on Mo or a compound.", "In all 26 whole reactions that were checked against tabulated enthalpies (of metal halides, carbonyls and RuO₄), all four methods put the way from the gaseous precursor to the film too far uphill, by a mean 1.6 to 1.9 eV a molecule (47% to 57% of the mean size). Their spread doesn't show this error, and how it's shared among the steps is unknown.", "That check is of clean faces. Among spectators only two values were checked, water's binding among O on Ru and CO's barrier to burning among O on Rh (with 0.44 of a layer, against the measured 0.5), and the mean absolute error was 0.18 eV (20% of the mean size) in rev-vdW-DF2, 0.33 (37%) in r²SCAN+rVV10, 0.18 (21%) in optB88-vdW and 0.27 (30%) in RPBE. These are too few for a pass.", "A lower arrangement may exist. A fragment that is no step's reactant has seldom had such a start.", "Of 161 random states and tops on covered faces, a search twice as long from another seed found one lower by over 0.1 eV for 29 (18%), by 1.12 eV at most, and only a higher one for 25. It found one for 1 of the 2 that had none.", "In 14 random cases with no spin in the narrower cells, VASP's r²SCAN+rVV10 gave the saddles' heights over their two ends within 0.008 eV of this program's on average (1.0% of their mean size), and 0.04 eV at worst."], "search": "The learned potential PET-MAD relaxed 112 starts, and then 96 changes to the lowest. Another learned potential relaxed the lowest again, with more starts. DFT relaxed 5 of the proposed structures.", "reaction": "Co(solid) + 2 CH4(g) + 2 H2O(g) → Co(CO)2* + 6 H2(g)", "its_energy_eV": {"covered": {"rev-vdW-DF2": 2.3, "r²SCAN+rVV10": 3.34, "optB88-vdW": 2.12, "RPBE": 2.92, "range": "1.22 eV, 46% of their mean size (1.22 eV without RPBE)", "signs": "agree"}, "clean": {"rev-vdW-DF2": 2.12, "r²SCAN+rVV10": 2.65, "optB88-vdW": 2.06, "RPBE": 2.75}}, "rise_from_the_clean_face_eV": {"rev-vdW-DF2": 0.18, "r²SCAN+rVV10": 0.69, "optB88-vdW": 0.06, "RPBE": 0.17, "range": "0.63 eV, 229% of their mean size (0.63 eV without RPBE)", "signs": "agree"}, "in_rev-vdW-DF2": {"bonded": "Co to 3 Co and 3 Si; C to 1 Co", "bonded_on_the_clean_face": "Co to 3 Co and 4 Si; C to 1 Co", "bonds_to_the_slab_Å": {"Co1–Co(l)": [2.4, 2.52], "Co1–Co(s)": [2.41], "Co1–Si(s)": [2.51, 2.53, 2.61], "C2–Co(l)": [1.95]}, "own_bonds_Å": {"Co1–C2": 1.86, "C2–O3": 1.17, "Co1–C4": 1.75, "C4–O5": 1.16}, "bader_charge_e": -0.29, "bader_charges_e": {"Co1": 0.25, "C2": 0.74, "O3": -1.07, "C4": 0.89, "O5": -1.1}, "work_function_eV": {"the_layer_alone": 4.92, "with_it": 5.58}, "wavenumbers_cm-1": "28 55 64 118 145 177 202 304 399 418 438 508 546 1853 1995", "moment_of_the_cell_μB": {"the_layer_alone": 2.09, "with_it": 0}, "structure_Å": "Co1 0.00 0.00 1.20; C2 -1.41 0.76 2.14; O3 -1.92 1.03 3.16; C4 0.89 -0.59 2.59; O5 1.47 -0.96 3.52; Co(s) 0.02 0.18 -1.20; Si(s) -1.80 -1.08 -0.35; Si(s) 0.05 2.26 0.11; Si(s) 1.80 -1.08 -0.21; Co(l) -1.92 1.11 0.29; Co(l) 2.00 1.14 0.18"}, "doubts": ["Some of these results are doubtful; see the notes after them."], "notes_on_the_results": {"doubts": ["Co(CO)2* has a moment in r²SCAN+rVV10 that differs from rev-vdW-DF2's by over 2 μB, so that energy may include the slab's own magnetism.", "Co(CO)2* had the program's warning on its electronic state: changed order.", "The layer alone has a moment in r²SCAN+rVV10 that differs from rev-vdW-DF2's by over 2 μB, so that energy may include the slab's own magnetism."]}, "run_times": ["a search for a fragment's layers with the learned potential PET-MAD (134 atoms): 1,951 s on 16 vCPUs (AMD EPYC).", "anneals by molecular dynamics, and relaxations with a learned potential, and not DFT (111 atoms): 130 s on one shared H100.", "relaxations with a learned potential, and not DFT, 2 runs (111 to 116 atoms): 1 to 37 s each on one shared H100.", "rev-vdW-DF2 relaxation of a slab in our DFT code, 9 runs (111 to 116 atoms): 143 to 414 s each on 16 vCPUs (AMD EPYC, Intel Xeon).", "rev-vdW-DF2 single point on a slab in our DFT code, with a search for lower electronic states (111 atoms): 543 s on 32 vCPUs (AMD EPYC).", "a search for a fragment's poses with the learned potential PET-MAD (116 atoms): 890 s on 16 vCPUs (AMD EPYC).", "r²SCAN+rVV10 single point on a slab in our DFT code, with a search for lower electronic states, 2 runs (111 to 116 atoms): 398 to 1,209 s each on 32 vCPUs (AMD EPYC, Intel Xeon).", "optB88-vdW single point on a slab in our DFT code, with a search for lower electronic states (111 atoms): 260 s on 32 vCPUs (AMD EPYC).", "RPBE single point on a slab in our DFT code, with a search for lower electronic states (111 atoms): 142 s on 32 vCPUs (AMD EPYC).", "rev-vdW-DF2 single point on a slab in our DFT code, with a search for lower electronic states, 2 runs (111 to 116 atoms): 697 to 1,173 s each on 16 vCPUs (AMD EPYC, Intel Xeon).", "rev-vdW-DF2 force constants of an adsorbate by finite differences in our DFT code (116 atoms): 841 s on 16 vCPUs (Intel Xeon).", "r²SCAN+rVV10 single point on a slab in our DFT code, with a search for lower electronic states (116 atoms): 166 s on 16 vCPUs (AMD EPYC).", "optB88-vdW single point on a slab in our DFT code, with a search for lower electronic states (116 atoms): 77 s on 16 vCPUs (AMD EPYC).", "RPBE single point on a slab in our DFT code, with a search for lower electronic states (116 atoms): 64 s on 16 vCPUs (Intel Xeon)."]}